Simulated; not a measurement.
{"formula": "Cs4BaF6", "space_group": "R-3c", "property": "effective masses", "method": {"name": "r²SCAN without spin–orbit coupling or phonons, as the bare bands' conductivity masses, averaged over each edge's carriers at 300 K", "program": "The DFT code and BoltzTraP2 26.3.1", "known_error": "We have no test on bands as narrow as its holes', whose masses depend strongly on the functional, and whose real carriers often hop as small polarons, while in our tests the electrons' masses of 12 semiconductors were 8% off HSE06's."}, "notes": ["A carrier's mass is the harmonic mean over directions.", "The distance to the next band is the least at one k-point, among the states within 0.1 eV of the edge.", "Coordinates of k are in the reciprocal axes of the conventional cell.", "The remaining notes are on the crystal's structure and ground state.", "The gap of a halide in r²SCAN is typically 25 to 35% too narrow, by our tests."], "caution": "Some of these results are doubtful; see the notes after them.", "structure": {"cell": {"a": 11.637, "c": 14.596}, "sites": [["Cs", "6a", 0, 0, 0.25], ["Cs", "18e", 0.3561, 0, 0.25], ["Ba", "6b", 0, 0, 0], ["F", "36f", 0.0261, 0.1886, 0.3959]], "relaxed_in": "r²SCAN", "starting_structure": "a calculated one from the Alexandria database"}, "values": {"electron_mass_mₑ": 0.51, "electron_masses_by_direction_mₑ": {"in the ab plane": 0.49, "along c": 0.57}, "electron_density_of_states_mass_mₑ": 0.5, "effective_density_of_conduction_states_at_300_K_per_cm3": 9e+18, "conduction_bottom_at": "Γ", "distance_to_the_next_conduction_band_eV": 0.79, "hole_mass_mₑ": 14, "hole_masses_by_direction_mₑ": {"in the ab plane": 46, "along c": 6.0}, "hole_density_of_states_mass_mₑ": 18, "effective_density_of_valence_states_at_300_K_per_cm3": 2e+21, "valence_top_at": "Γ", "distance_to_the_next_valence_band_eV": 0.0}, "ground_state": {"method": "r²SCAN", "program": "dft", "energy_above_hull_meV_per_atom": 54, "magnetic_order": "none"}, "notes_on_the_results": {"notes": ["With spin–orbit coupling the valence top is at a point near k = (0, 0, 1.25), so the holes' masses may differ from these."]}, "run_times": {"this_property": ["r²SCAN single point with band energies, 5 runs (22 atoms, 3×3×3 k-mesh): from 10 s (bands at 16 k-points) to 60 s (bands at 320 k-points) on 16 vCPUs (Intel Xeon), summing to 3.0 min.", "BoltzTraP2, band interpolation and Boltzmann transport (22 atoms, 20 bands, 267 irreducible k-points): 4 s on 4 vCPUs (AMD EPYC).", "Together these used 49 vCPU-minutes."]}}